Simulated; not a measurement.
{"formula": "BaTb2PdO5", "space_group": "P4/mbm", "property": "lattice thermal conductivity", "of": {"temperature_K": 600}, "method": {"name": "the phonons' Boltzmann equation with three-phonon, four-phonon and isotope scattering, and wave-like tunnelling between branches, on forces from r²SCAN", "program": "Our DFT code, phono3py 4.13 and FourPhonon 1.3, with our own scripts for the force constants", "known_error": "In our test of r²SCAN near 300 K on 7 crystals with such strongly damped phonons, it was typically a factor of 1.4 from the measured value, and mostly too low."}, "notes": ["The conductivity is a mean over directions, for the perfect lattice as it is at 0 K, whether or not that survives to this temperature.", "The force constants were fitted to the forces in 66 randomly displaced supercells, with Born charges found by perturbation theory in our DFT code with r²SCAN.", "The strongest bonds set the cubic forces' share, which says little of a loosely held atom.", "The carriers' medians are weighted by the heat that each mode carries, and that of the free path needn't be the product of the other two. These medians follow whichever modes still carry the heat, so more scattering can raise them.", "Branches are counted from the lowest at each wavevector.", "The phonons' mesh has 441 wavevectors, and a listed mode's share of the heat is that of all its equivalent wavevectors together. The modes nearest Γ also stand for the longer waves that the mesh misses, so their shares, and those of the lowest frequencies, depend on the mesh. The four-phonon rates are sampled at random, so the lifetime and share of a mode that is scattered mostly that way can be far off.", "Tunnelling between branches is in the conductivity, and is left out of the shares of the heat and of the medians.", "The 4f levels of Tb, which scatter phonons and hold heat in a real crystal, are left out.", "Wavevectors q are in the reciprocal axes of the conventional cell.", "Our tests of these vibrations against measurement had no crystal with a partly filled 4f shell in the core.", "The remaining notes are on the crystal's structure and ground state.", "Tb is calculated as trivalent, with its 4f electrons held in the core, so their moment and levels are left out. Its PAW file is pslibrary's, regenerated with an added f projector that was set by agreement with VASP.", "Tb's filled 4f level can really lie above the anions' bands, and narrow the gap greatly.", "The gap in r²SCAN is usually too narrow, unless a real 4f level lies inside it."], "caution": "Some of these results are doubtful; see the notes after them.", "values": {"conductivity_W_per_m_K": 1.9, "conductivity_by_axis_W_per_m_K": {"a": 1.7, "b": 1.7, "c": 2.2}, "isotopically_pure_conductivity_W_per_m_K": 1.9, "conductivity_in_100_nm_grains_W_per_m_K": 1.7, "conductivity_by_axis_within_one_100_nm_grain_W_per_m_K": {"a": 1.6, "b": 1.6, "c": 2.0}, "frequency_below_which_heat_is_carried_in_100_nm_grains_cm-1": {"50%": 78, "90%": 388}, "percent_of_heat_by_the_lowest_three_branches_in_100_nm_grains": 51, "lattice_thermal_diffusivity_mm2_per_s": 0.67, "isochoric_heat_capacity_MJ_per_m3_K": 2.82, "heat_carriers": {"median_free_path_nm": 4.2, "median_speed_km_per_s": 2.5, "median_lifetime_ps": 2.0, "percent_of_heat_capacity_that_carries_half_the_heat": 1.6}, "frequency_below_which_heat_is_carried_cm-1": {"50%": 64, "90%": 364}, "percent_of_heat_by_frequency_cm-1": {"0 to 100": 63, "100 to 200": 18, "200 to 300": 7, "300 to 400": 5, "400 to 500": 2, "500 to 600": 0, "600 to 700": 6}, "percent_of_heat_by_branch": {"1": 16, "2": 21, "3": 19, "4": 1, "5": 2, "6": 1, "7 to 54": 39}, "modes_that_carry_the_most_heat": [{"branch": 3, "at": "q = (0, 0, 1/9)", "equivalent_wavevectors": 2, "frequency_cm-1": 36, "speed_km_per_s": 5.6, "lifetime_ps": 16, "percent_of_heat": 4.6}, {"branch": 2, "at": "q = (1/7, 0, 1/9)", "equivalent_wavevectors": 8, "frequency_cm-1": 30, "speed_km_per_s": 3.0, "lifetime_ps": 13, "percent_of_heat": 3.9}, {"branch": 3, "at": "q = (1/7, 0, 1/9)", "equivalent_wavevectors": 8, "frequency_cm-1": 49, "speed_km_per_s": 4.9, "lifetime_ps": 4.6, "percent_of_heat": 3.9}, {"branch": 3, "at": "q = (1/7, 0, 0)", "equivalent_wavevectors": 4, "frequency_cm-1": 37, "speed_km_per_s": 4.9, "lifetime_ps": 6.5, "percent_of_heat": 3.5}, {"branch": 2, "at": "q = (1/7, 0, 0)", "equivalent_wavevectors": 4, "frequency_cm-1": 23, "speed_km_per_s": 3.0, "lifetime_ps": 14, "percent_of_heat": 2.8}, {"branch": 1, "at": "q = (1/7, 0, 1/9)", "equivalent_wavevectors": 8, "frequency_cm-1": 28, "speed_km_per_s": 2.8, "lifetime_ps": 8.3, "percent_of_heat": 2.4}, {"branch": 3, "at": "q = (1/7, 1/7, 1/9)", "equivalent_wavevectors": 8, "frequency_cm-1": 62, "speed_km_per_s": 4.6, "lifetime_ps": 3.2, "percent_of_heat": 2.2}, {"branch": 2, "at": "q = (1/7, 1/7, 1/9)", "equivalent_wavevectors": 8, "frequency_cm-1": 37, "speed_km_per_s": 2.9, "lifetime_ps": 7.8, "percent_of_heat": 2.1}], "heat_capacity_weighted_anharmonic_linewidth_percent_of_frequency": 6.7, "cubic_forces_at_classical_thermal_displacements_percent_of_harmonic": 21, "four_phonon_percent_of_heat_carrying_phonons_scattering": 15, "tunnelling_percent_of_conductivity": 30}, "structure": {"cell": {"a": 6.547, "c": 5.864}, "sites": [["Ba", "2a", 0, 0, 0], ["Tb", "4h", 0.1729, 0.6729, 0.5], ["Pd", "2d", 0, 0.5, 0], ["O", "2b", 0, 0, 0.5], ["O", "8k", 0.3592, 0.8592, 0.2577]], "relaxed_in": "r²SCAN", "starting_structure": "a measured one from the Crystallography Open Database"}, "ground_state": {"method": "r²SCAN", "program": "our DFT code", "energy_above_hull_meV_per_atom": 0, "magnetic_order_without_4f_moments": "none"}, "notes_on_the_results": {"notes": ["The conductivity would be 14% higher without four-phonon scattering, and unchanged in the relaxation-time approximation.", "Our own correction for the longest sound waves, which phono3py's mesh samples poorly, gives 8% of the conductivity.", "The grains' walls are taken to scatter every phonon. The conductivity in grains includes 0.56 W/(m K) of tunnelling, which was calculated again with the walls' scattering added to the modes' widths. The values by axis within one grain include tunnelling.", "Tunnelling isn't calculated again for the mean values without four-phonon scattering and with one isotope of each element, but is held at 0.56 W/(m K).", "By the fitted force constants, the lowest optical mode at Γ is 76 cm⁻¹, moving the atoms mostly perpendicular to c, with 100% of its kinetic energy on Tb; and the lowest mode of the waves that double the cell, at X, is 64 cm⁻¹, moving the atoms mostly along c, with 46% of its kinetic energy on Ba and 41% on Tb. A mode can be low because its atoms are heavy, so these shares needn't show which atom is held most loosely.", "At 600 K its phonons are strongly damped. Heat then also shifts their frequencies, which is left out, and can change the value by a third or more.", "A separate calculation of its harmonic spectrum, by frozen waves, found no imaginary mode at its own wavevectors."]}, "run_times": {"this_property": ["Drawing of randomly displaced supercells: 2 s on 4 vCPUs (AMD EPYC).", "Our DFT code, r²SCAN single point, 64 runs: from 8 s (72 atoms, 4 k-points) to 31 s (90 atoms, 2×2×2 k-mesh) on 16 vCPUs, summing to 17 min.", "Our DFT code, r²SCAN single point, 6 runs (54 atoms): from 24 s to 33 s (both of those: 6 k-points) on 4 vCPUs (AMD EPYC), summing to 2.8 min.", "Our DFT code, r²SCAN DFPT permittivity and Born charges with their ground state (18 atoms, 54 k-points, 96-point k-mesh for the field's response in a reduced basis): 1.7 min on 16 vCPUs (AMD EPYC).", "phono3py and FourPhonon, phonon Boltzmann transport with three-phonon scattering and randomly sampled four-phonon processes, after a fit of force constants to given forces (18 atoms, 441 three-phonon q-points): 4.1 min on 16 vCPUs (Intel Xeon).", "Together these used 6.1 vCPU-hours."]}}